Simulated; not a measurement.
{"formula": "AgGaSeS", "space_group": "Cc", "property": "relaxed structure and formation energy", "method": {"name": "r²SCAN", "program": "dft", "known_error": "On compounds other than oxides and halides in our tests, it missed measured formation enthalpies by 0.06 eV per atom and volumes by 1.6% on average. Its competing phases and elements may have used any of our builds. Put on one zero, their energies agreed within 0.13 meV per atom in nine of ten, but about one magnetic run in fifty ended in another state."}, "notes": ["A learned potential took the relaxation's first steps, and DFT finished it. No distortion of lower symmetry was looked for, except any that an order of spins or orbitals brings, so the crystal may be unstable against one.", "The hull is built from a list of measured and predicted phases of these elements, in the same method. Most of those were relaxed by a learned potential and then loosely by DFT, which in a few left the potential's cell as it was.", "In our tests the cohesive energies of 22 transition metals missed by 0.4 eV per atom on average, and a compound carries its elements' errors in proportion.", "The formation energy is relative to fcc Ag, α-Ga, trigonal Se and orthorhombic S₈.", "The relaxed crystal is itself among the listed phases, one from the Materials Project.", "r²SCAN puts Cu's and Ag's filled d levels too high, so such a compound's gap is typically 0.6 to 1.1 eV too narrow, and can close."], "values": {"formation_energy_eV_per_atom": -0.584, "energy_above_hull_meV_per_atom": 3, "cohesive_energy_eV_per_atom": 3.38, "band_gap_eV": 1.2, "gap_is_direct": true, "least_direct_gap_eV": 1.2, "density_g_per_cm3": 5.19, "volume_Å3_per_atom": 23.1, "magnetic_order": "none", "dimensions_of_bonding": 3, "is_polar": true, "nearest_neighbours_Å": {"Ga–S": 2.3, "Ga–Se": 2.41, "Ag–S": 2.53}, "neighbours": {"Ag": "2 S at 2.53 and 2.55 Å and 2 Se at 2.66 and 2.70 Å [AgS₂Se₂ tetrahedron, angles 98 to 118°]", "Ga": "2 S at 2.30 Å and 2 Se at 2.41 Å [GaS₂Se₂ tetrahedron]", "Se": "2 Ga at 2.41 Å (113° apart) and 2 Ag at 2.66 and 2.70 Å", "S": "2 Ga at 2.30 Å and 2 Ag at 2.53 and 2.55 Å"}, "shortest_distances_of_other_pairs_Å": {"Ag–Ag": 3.83, "Ag–Ga": 3.83, "Ga–Ga": 3.92}, "lowest_mixture_of_other_formulas": [{"formula": "AgGaS2", "space_group": "I-42d", "share_of_atoms": 0.5, "formation_energy_eV_per_atom": -0.634, "structure_is_from": "the Materials Project"}, {"formula": "AgGaSe2", "space_group": "I-42d", "share_of_atoms": 0.5, "formation_energy_eV_per_atom": -0.542, "structure_is_from": "the Materials Project"}], "energy_above_that_mixture_meV_per_atom": 3}, "measured": ["Measured on AgGaSSe (alloy, I-42d): band gap 2.33 eV (nanostructure, UV-vis absorption edge extrapolation)."], "structure": {"cell": {"a": 8.315, "b": 8.338, "c": 6.71, "beta": 127.41}, "sites": [["Ag", "4a", 0, 0.1449, 0], ["Ga", "4a", 0.0147, 0.3787, 0.5024], ["Se", "4a", 0.1504, 0.1361, 0.746], ["S", "4a", 0.1206, 0.3995, 0.2571]], "relaxed_in": "r²SCAN", "before_relaxation": {"source": "a calculated one from the Materials Project", "space_group": "Cc", "cell": {"a": 8.393, "b": 8.394, "c": 6.811, "beta": 127.25}, "sites": [["Ag", "4a", 0, 0.1322, 0], ["Ga", "4a", 0.0141, 0.3828, 0.4993], ["Se", "4a", 0.1502, 0.1412, 0.7491], ["S", "4a", 0.1162, 0.3938, 0.25]]}}, "notes_on_the_results": {"notes": ["Through its 2 Se and 2 S, Ag shares corners with 4 Ag (Ag–S/Se–Ag 98 to 101°) and 8 Ga. Through its 2 Se and 2 S, Ga shares corners with 8 Ag and 4 Ga (Ga–S/Se–Ga 113 to 117°).", "Another structure of this formula, one from the Materials Project in space group I2_12_12_1, lies 1 meV per atom above the crystal, which counts as a tie, and has nearly the same volume.", "No moments survive from a start with parallel spins.", "The band gap is direct, at Γ."]}, "run_times": {"relaxation_and_ground_state": ["The learned potential PET-MAD, first guess at the structure, which DFT may not use (8 atoms): 13 s on 4 vCPUs (Intel Xeon).", "r²SCAN single point, 2 runs (8 atoms): 16 s (60 k-points, spin-polarised) and 16 s (200 k-points) on 4 vCPUs.", "r²SCAN relaxation (8 atoms, 60 k-points, 5 steps): 15 s on 4 vCPUs (AMD EPYC).", "r²SCAN single point with band energies, 2 runs (8 atoms, 60 k-points): 9 s (bands at 5 k-points) and 28 s (bands at 116 k-points) on 4 vCPUs (Intel Xeon 6975P-C).", "Together these used 6.5 vCPU-minutes."]}}